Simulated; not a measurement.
{"formula": "WCoRu2", "space_group": "P4/mmm", "property": "magnetic ground state among collinear orders", "method": {"name": "r²SCAN", "program": "dft", "known_error": "On metals of V to Ni other than oxides and halides in our tests, it told rightly whether a magnet has a net moment or is an antiferromagnet in 82 of 96, made strong magnets' net moments 14% too large on average, and gave moments to 13 of 22 that have no magnetic order. Its competing phases and elements may have used any of our builds. Put on one zero, their energies agreed within 0.13 meV per atom in nine of ten, but about one magnetic run in fifty ended in another state."}, "notes": ["The moments are spins alone, and a site's is that within a sphere whose radius is about 0.4 of its atom's shortest bond.", "The values with spin–orbit coupling rest on a further run, with no atom moved and the spins started along c. All the others leave it out.", "r²SCAN puts the magnetic metals Cr, Fe and Co too low in energy beside many of their compounds, so one that has been made can seem unstable, most of all where that element is among its competing phases.", "Plain r²SCAN's moments in the antiferromagnetic metals that we tested were about right where the measured ones are large, but 1 to 2 μB too high where those are about 2 μB or less. Plain r²SCAN also gives moments, small or large, to many metals that have no magnetic order."], "caution": "Some of these results are doubtful; see the notes after them.", "values": {"magnetic_order": "antiferromagnetic", "kind_of_order_is_decided_in_this_method": false, "net_moment_μB_per_formula_unit": 0.0, "site_moments_μB": {"Co": [1.06, -1.06], "Ru": [0.09, -0.09, 0.0]}, "with_spin_orbit": {"sizes_of_spin_moments_μB": {"Co": 1.02}}, "without_it_on_the_same_k_points": {"sizes_of_spin_moments_μB": {"Co": 1.02}}, "list_of_orders": [{"order": "the ground state's order (spins opposed in none of the Co–Co pairs at 3.72 Å and half at 3.77 Å)", "energy_meV_per_magnetic_atom": -3.9}, {"order": "parallel spins (0.7 μB on Co)", "energy_meV_per_magnetic_atom": 0}, {"order": "spins opposed in all of the Co–Co pairs at 3.72 Å and half at 3.77 Å (0.6 μB on Co)", "energy_meV_per_magnetic_atom": 5.8}, {"order": "spins opposed in half of the Co–Co pairs at 3.72 Å and 3/4 at 3.77 Å (0.5 μB on Co)", "energy_meV_per_magnetic_atom": 9.3}]}, "structure": {"cell": {"a": 3.78, "c": 3.721}, "sites": [["W", "1a", 0, 0, 0], ["Co", "1c", 0.5, 0.5, 0], ["Ru", "2e", 0, 0.5, 0.5]], "relaxed_in": "r²SCAN", "starting_structure": "a calculated one from the Alexandria database"}, "ground_state": {"method": "r²SCAN", "program": "dft", "energy_above_hull_meV_per_atom": 86}, "notes_on_the_results": {"notes": ["By their coarse meshes of k-points, the list's energies can be several meV off.", "The magnetic order is undecided, since the lowest states are too close to rank with confidence. One of them has a net moment of 0.4 μB per formula unit, and the values are for another. Spins are parallel out to 3.72 Å, and opposed in half of the Co–Co pairs at 3.78 Å and in half at 5.30 Å. The spins form alternating (100) layers, 3.8 Å apart.", "This is the lowest state found from eight collinear starts. The list's distances and energies, per Co, are from rougher runs with fewer k-points, on the structure relaxed from parallel spins. With the two compared states relaxed and with the full k-points, this state lies 2.4 meV per Co below parallel spins. The list leaves out further states, from +12.2 up.", "In its magnetic order, a distortion strains the crystal by up to 0.3%, which is averaged out in the structure that is given."]}}